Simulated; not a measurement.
{"material": "amorphous SiO₂/largely crystalline HfO₂ with an oxide layer of 75% Th and 25% B", "family": "dipole layers between amorphous silica and largely crystalline hafnia", "design": {"dopant": "B", "codopant": "Th", "share": 75}, "added_cations_1e14_per_cm2": {"B": 1.81, "Th": 5.44}, "method": "Learned potentials made this structure. NEP89 quenched the two films, and PET-MAD relaxed them, and then, with every mass set to 25 u, melted the middle of the stack at 5000 K, held it at 3200 K for 4.5 ps, cooled it to 1400 K in 9 ps and then to 100 K, and relaxed it. r²SCAN at 500 eV (PAW, Γ point, dipole correction) then relaxed it for up to 12 steps, towards 0.12 eV/Å. Atoms tagged 0 stayed where the potentials put them, and those tagged 2 moved as one body. The undoped stacks' and crystalline oxides' values were calculated beforehand in the DFT code, with the same PAW files. A threshold shift is the vacuum step of a blank, which is the same stack with a layer of HfO₂, less this stack's.", "check_against_measurements": "This method missed its check: for six elements, differences between mean shifts were 0.32 V off, where 0.25 was allowed and predicting no change gives 0.44. That supports a large change's direction, and not its size. The other quantities are unchecked. No measured shift was compared for B. No measured shift was compared for Th.", "limits": "There is no silicon channel, gate metal or fixed charge, and the layer was put at the interface by hand. The potentials have no explicit long-range electrostatics. PET-MAD's energies favour large dipoles more than r²SCAN's do, so it probably exaggerates differences between layers. The slab's free faces can set its gap. The melt's height is fixed by an assumed volume for each oxide, which the added thickness mostly repeats.", "note": "This is one small glass. Its step scatters from glass to glass by 0.6 to 1.2 V, depending on the layer, so only the mean of many is a prediction. A state's shares are as the DFT code divides it among the atoms, and another division would give other shares.", "zero_of_the_shifts": "The blank only adds HfO₂ to HfO₂, which should shift nothing, yet its vacuum step lies 0.26 ± 0.05 V from that of the stack with no layer, for an unknown cause. So the zero of these shifts is unsure by about that much, and those from the blank were mostly more negative than the measured ones.", "threshold_shift_of_all_cells_V": {"mean": -0.376, "standard_error": 0.064, "cells": 128, "mean_from_the_stack_with_no_layer": -0.111}, "r2SCAN": {"vacuum_step_hafnia_less_silica_eV": -2.092, "slab_gap_eV": 3.925, "highest_filled_state_shares": {"O": 0.91, "Si": 0.03, "Hf": 0.01, "Th": 0.05, "B": 0.0}, "lowest_empty_state_shares": {"O": 0.39, "Si": 0.0, "Hf": 0.6, "Th": 0.01, "B": 0.0}, "threshold_shift_V": 0.678, "largest_force_left_eV_per_angstrom": 0.094, "dopants": {"B": {"effective_coordination_number": 2.98, "oxygen_bond_angstrom": 1.376, "share_of_its_oxygens_on_Si": 0.33, "share_of_its_oxygens_on_Hf": 0.17}, "Th": {"effective_coordination_number": 5.65, "oxygen_bond_angstrom": 2.326, "share_of_its_oxygens_on_Si": 0.32, "share_of_its_oxygens_on_Hf": 0.65}}, "Si_O_Si_bridges": 41, "oxygens_on_one_Si": 14, "O_O_bonds": 0}, "structure_from_the_learned_potentials": {"cell_angstrom": [10.5, 10.5, 29.0], "elements": "O O O O O Si Si O Si Si Si O Si Si O O O Si O Si Si O O Si Si Si O O O O O Si O O O O O O O O Si O O O Si O O O O O O O O Si O O O Si Si O Si Si Si O Si O Si O O O O O Hf O O O Hf O Hf O O O O O O O Hf O O O Hf Hf O O O O Hf O O O O O O Hf Hf O Hf O Hf O O Hf O O Hf Hf O O Hf O Hf O Hf O Hf O Hf O O Hf O Hf O O Hf O O O O O O O Hf Hf O Th O Th O O O Th B O O O O O Th O O B O O Th O Th", "tags": "10101100000011110010110100110001001100111010000101011100101101001011011021122222121211221221222121211111111222211122211221121112221212122121121111111111111111111111111", "positions_angstrom": [[9.16, 6.072, 12.526], [6.463, 9.793, 5.047], [4.124, 5.538, 14.37], [7.145, 3.904, 5.428], [7.259, 4.225, 11.961], [9.309, 0.807, 8.788], [5.062, 9.721, 5.885], [4.737, 3.018, 5.971], [2.286, 0.317, 5.964], [1.471, 7.931, 7.233], [6.609, 5.971, 8.32], [3.157, 4.156, 7.701], [3.586, 6.356, 11.059], [8.886, 4.688, 11.819], [1.241, 8.171, 8.815], [4.739, 5.323, 11.563], [5.326, 6.929, 7.945], [5.747, 4.28, 6.162], [2.698, 6.636, 12.381], [3.699, 2.698, 7.16], [0.611, 9.044, 10.032], [5.494, 3.251, 10.345], [3.79, 0.089, 5.328], [6.042, 4.629, 10.928], [8.681, 3.822, 5.996], [6.807, 9.943, 8.314], [9.891, 10.026, 9.544], [4.402, 7.72, 10.686], [4.597, 8.189, 5.775], [6.177, 4.528, 7.713], [0.676, 4.201, 8.339], [4.174, 2.39, 9.924], [8.748, 3.639, 7.615], [8.982, 10.395, 5.108], [9.504, 3.488, 12.77], [6.719, 5.7, 9.896], [1.889, 9.407, 6.676], [8.011, 6.479, 7.599], [9.761, 2.175, 9.526], [7.672, 0.749, 8.77], [2.217, 4.387, 9.002], [4.516, 2.015, 8.379], [1.567, 4.944, 14.075], [9.978, 0.842, 7.324], [9.97, 1.032, 5.708], [5.452, 10.163, 7.424], [8.366, 7.775, 5.285], [2.716, 3.19, 9.997], [2.732, 6.909, 6.981], [10.391, 8.078, 11.076], [0.962, 0.732, 5.1], [3.131, 9.908, 15.027], [4.001, 1.177, 10.916], [1.764, 8.874, 14.98], [9.45, 2.54, 5.348], [2.49, 1.681, 6.838], [6.993, 7.79, 11.784], [7.912, 9.303, 5.626], [5.8, 8.515, 11.024], [6.386, 9.138, 9.64], [9.066, 6.73, 6.339], [5.528, 5.249, 15.095], [4.341, 6.862, 6.636], [4.889, 5.607, 5.731], [2.673, 6.1, 13.926], [9.337, 5.275, 5.658], [9.73, 3.682, 8.932], [5.3, 9.686, 12.106], [0.046, 7.358, 6.67], [2.654, 5.748, 9.837], [9.307, 4.573, 10.235], [7.828, 9.237, 7.259], [9.523, 9.353, 22.413], [1.716, 1.965, 13.243], [1.655, 2.297, 19.27], [0.136, 0.603, 22.134], [6.854, 7.603, 23.504], [5.703, 2.353, 23.944], [4.263, 2.351, 22.424], [2.895, 9.344, 23.886], [9.338, 9.324, 20.227], [0.451, 5.853, 23.949], [6.61, 7.467, 17.782], [5.703, 5.856, 23.944], [5.184, 0.093, 16.123], [9.285, 5.815, 16.066], [6.855, 4.104, 23.509], [2.894, 5.848, 23.897], [3.964, 9.389, 20.237], [0.136, 4.101, 22.137], [9.52, 2.353, 22.416], [2.664, 7.742, 19.76], [2.858, 0.601, 21.938], [5.383, 4.101, 22.128], [2.894, 2.344, 23.902], [1.118, 7.499, 18.575], [9.522, 5.853, 22.412], [8.804, 2.335, 20.297], [0.451, 2.35, 23.953], [1.516, 9.657, 19.554], [9.1, 3.733, 18.07], [3.507, 1.691, 15.71], [9.139, 7.844, 17.924], [2.18, 2.168, 17.207], [0.577, 3.231, 14.097], [3.477, 3.664, 17.898], [7.968, 7.226, 16.098], [5.384, 7.599, 22.118], [4.266, 5.849, 22.423], [2.861, 7.589, 21.938], [8.142, 2.357, 23.881], [8.063, 7.649, 19.687], [6.398, 1.054, 18.698], [3.944, 5.795, 20.157], [1.603, 7.598, 23.523], [1.601, 4.098, 23.529], [8.111, 4.103, 21.924], [8.996, 0.335, 18.053], [5.372, 5.937, 18.566], [8.111, 0.607, 21.924], [6.852, 0.604, 23.507], [9.278, 5.835, 20.028], [2.736, 0.718, 19.913], [8.142, 9.354, 23.874], [2.883, 3.95, 19.82], [0.698, 0.841, 17.21], [9.477, 2.036, 16.912], [2.858, 4.091, 21.945], [0.452, 9.351, 23.951], [4.268, 9.349, 22.415], [4.006, 7.556, 18.3], [1.603, 0.599, 23.525], [1.351, 5.069, 19.476], [0.139, 7.604, 22.129], [8.025, 4.177, 19.778], [5.703, 9.353, 23.937], [8.143, 5.857, 23.876], [1.738, 9.938, 10.759], [8.113, 7.601, 21.922], [7.525, 2.009, 16.208], [6.812, 9.247, 19.841], [5.381, 0.603, 22.122], [0.118, 9.394, 18.08], [8.01, 0.484, 19.8], [5.525, 1.134, 13.421], [5.29, 9.543, 18.202], [6.256, 3.933, 18.83], [8.972, 8.306, 12.692], [4.034, 2.306, 20.395], [7.517, 0.119, 12.72], [6.79, 6.068, 19.967], [2.813, 0.212, 12.457], [6.136, 0.12, 12.737], [0.77, 3.354, 16.332], [1.084, 9.329, 13.598], [2.338, 7.349, 14.902], [0.9, 8.921, 16.321], [3.602, 0.738, 18.121], [7.521, 2.25, 13.86], [6.034, 3.722, 14.766], [9.613, 1.99, 14.88], [3.958, 0.375, 15.608], [6.614, 6.404, 14.865], [8.587, 8.547, 14.872], [0.116, 5.613, 17.784], [5.335, 5.12, 16.72], [5.552, 2.575, 17.116]]}, "structure_after_r2SCAN": {"cell_angstrom": [10.5, 10.5, 29.0], "elements": "O O O O O Si Si O Si Si Si O Si Si O O O Si O Si Si O O Si Si Si O O O O O Si O O O O O O O O Si O O O Si O O O O O O O O Si O O O Si Si O Si Si Si O Si O Si O O O O O Hf O O O Hf O Hf O O O O O O O Hf O O O Hf Hf O O O O Hf O O O O O O Hf Hf O Hf O Hf O O Hf O O Hf Hf O O Hf O Hf O Hf O Hf O Hf O O Hf O Hf O O Hf O O O O O O O Hf Hf O Th O Th O O O Th B O O O O O Th O O B O O Th O Th", "tags": "10101100000011110010110100110001001100111010000101011100101101001011011021122222121211221221222121211111111222211122211221121112221212122121121111111111111111111111111", "positions_angstrom": [[9.132, 5.971, 12.571], [6.463, 9.793, 5.047], [3.857, 5.193, 14.303], [7.145, 3.904, 5.428], [7.225, 4.193, 11.936], [9.296, 0.807, 8.778], [5.062, 9.721, 5.885], [4.737, 3.018, 5.971], [2.286, 0.317, 5.964], [1.471, 7.931, 7.233], [6.609, 5.971, 8.32], [3.157, 4.156, 7.701], [3.545, 6.292, 11.021], [8.853, 4.623, 11.804], [1.225, 8.137, 8.803], [4.702, 5.275, 11.546], [5.326, 6.929, 7.945], [5.747, 4.28, 6.162], [2.615, 6.516, 12.322], [3.699, 2.698, 7.16], [0.507, 8.96, 9.992], [5.478, 3.187, 10.379], [3.79, 0.089, 5.328], [6.01, 4.597, 10.909], [8.681, 3.822, 5.996], [6.807, 9.943, 8.314], [9.839, 10.005, 9.517], [4.35, 7.644, 10.613], [4.597, 8.189, 5.775], [6.177, 4.528, 7.713], [0.676, 4.201, 8.339], [4.15, 2.347, 9.926], [8.748, 3.639, 7.615], [8.982, 10.395, 5.108], [9.43, 3.349, 12.677], [6.692, 5.665, 9.888], [1.889, 9.407, 6.676], [8.011, 6.479, 7.599], [9.766, 2.166, 9.525], [7.657, 0.76, 8.77], [2.205, 4.359, 8.988], [4.516, 2.015, 8.379], [1.326, 4.769, 13.911], [9.978, 0.842, 7.324], [9.97, 1.032, 5.708], [5.452, 10.163, 7.424], [8.366, 7.775, 5.285], [2.706, 3.164, 9.986], [2.732, 6.909, 6.981], [10.228, 7.965, 10.953], [0.962, 0.732, 5.1], [2.898, 9.608, 14.833], [3.963, 1.118, 10.897], [1.525, 8.607, 14.78], [9.45, 2.54, 5.348], [2.49, 1.681, 6.838], [6.928, 7.665, 11.728], [7.912, 9.303, 5.626], [5.758, 8.412, 10.966], [6.369, 9.119, 9.63], [9.066, 6.73, 6.339], [5.272, 4.887, 14.996], [4.341, 6.862, 6.636], [4.889, 5.607, 5.731], [2.481, 5.875, 13.815], [9.337, 5.275, 5.658], [9.731, 3.675, 8.924], [5.195, 9.528, 12.07], [0.046, 7.358, 6.67], [2.625, 5.72, 9.795], [9.285, 4.561, 10.224], [7.828, 9.237, 7.259], [9.216, 8.792, 22.25], [1.602, 1.783, 13.212], [1.345, 1.917, 19.164], [-0.172, 0.042, 21.971], [6.547, 7.041, 23.341], [5.396, 1.792, 23.78], [3.956, 1.79, 22.261], [2.588, 8.783, 23.723], [9.026, 8.798, 20.078], [0.144, 5.292, 23.786], [6.38, 6.965, 17.711], [5.396, 5.295, 23.78], [4.916, -0.394, 16.06], [9.01, 5.333, 15.965], [6.548, 3.542, 23.346], [2.586, 5.286, 23.734], [3.614, 8.861, 20.074], [-0.171, 3.54, 21.974], [9.213, 1.792, 22.253], [2.271, 7.045, 19.527], [2.551, 0.04, 21.775], [5.076, 3.54, 21.964], [2.587, 1.782, 23.739], [0.949, 7.083, 18.049], [9.214, 5.292, 22.249], [8.541, 1.78, 20.14], [0.144, 1.789, 23.79], [1.145, 9.096, 19.414], [8.913, 3.232, 17.95], [3.33, 1.307, 15.635], [8.912, 7.331, 17.796], [1.949, 1.758, 17.094], [0.431, 3.021, 14.035], [3.267, 3.189, 17.812], [7.743, 6.806, 15.989], [5.078, 7.038, 21.955], [3.959, 5.288, 22.26], [2.554, 7.028, 21.775], [7.835, 1.796, 23.718], [7.774, 7.143, 19.535], [6.102, 0.518, 18.529], [3.856, 5.165, 20.08], [1.296, 7.037, 23.36], [1.294, 3.537, 23.366], [7.804, 3.542, 21.761], [8.705, -0.159, 17.858], [5.16, 5.396, 18.462], [7.804, 0.046, 21.761], [6.545, 0.042, 23.344], [9.083, 5.291, 19.859], [2.336, 0.174, 19.76], [7.835, 8.792, 23.711], [2.63, 3.457, 19.704], [0.443, 0.469, 17.144], [9.239, 1.595, 16.759], [2.551, 3.53, 21.782], [0.145, 8.79, 23.787], [3.961, 8.788, 22.252], [3.747, 6.954, 18.207], [1.296, 0.038, 23.362], [1.391, 5.055, 19.432], [-0.168, 7.042, 21.966], [7.792, 3.648, 19.635], [5.396, 8.792, 23.774], [7.836, 5.296, 23.713], [1.64, 9.838, 10.726], [7.806, 7.04, 21.759], [7.316, 1.629, 16.022], [6.512, 8.725, 19.714], [5.074, 0.042, 21.959], [-0.151, 8.929, 17.856], [7.721, -0.044, 19.617], [5.402, 0.883, 13.48], [4.94, 9.005, 18.127], [6.064, 3.402, 18.66], [8.913, 8.194, 12.664], [3.705, 1.761, 20.239], [7.399, -0.057, 12.681], [6.604, 5.502, 19.846], [2.739, 0.081, 12.373], [6.015, -0.086, 12.752], [0.616, 3.038, 16.245], [0.852, 9.065, 13.406], [2.143, 7.106, 14.806], [0.584, 8.714, 16.053], [3.216, 0.203, 17.984], [7.408, 2.089, 13.69], [5.829, 3.412, 14.582], [9.448, 1.736, 14.743], [3.74, -0.023, 15.513], [6.314, 6.082, 14.808], [8.382, 8.185, 14.855], [-0.149, 5.152, 17.68], [5.078, 4.629, 16.599], [5.356, 2.092, 16.939]]}, "run_times": ["melt and quench of 2 cells with the learned potential PET-MAD, 64 runs (167 atoms): 2,367 to 5,486 s each on 4 vCPUs (AMD EPYC, Intel Xeon).", "r²SCAN relaxation, 128 runs (167 atoms): 151 to 1,305 s each on 16 vCPUs (AMD EPYC, Intel Xeon).", "HSE06 single point, 4 runs (167 atoms): 779 to 1,494 s each on 16 vCPUs (AMD EPYC, Intel Xeon)."]}